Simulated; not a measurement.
{"material": "AuPb₃", "family": "compounds of solder joints and wire bonds", "design": {"compound": "AuPb3", "pad": "Au", "solder": "Pb"}, "formula": "AuPb3", "started_from": "a measured structure of the plain compound (Wang and Giessen, Metallurgical Transactions 2, 2195, 1971; Crystallography Open Database 1510273)", "space_group_of_that_start": "I-42m", "method": "r²SCAN, at 0 K, with the cell and atoms relaxed and without spin–orbit coupling", "check_against_measurements": {"summary": "For plain compounds the change of volume passed its check against diffraction, where differences between two missed by 1.6 percentage points (root mean square, 106 crystals), or 2.1 for those of Fe and Co (19). Differences in the heat missed calorimetry's by 11 kJ for each mole of atoms on 44 crystals, and by 9 on 8 of Fe and Co. Young's modulus was compared with measurements on 15, one of them calculated in another structure, while Fe₃Al, tried later, gave no value. The energy above rivals is unchecked.", "properties": {"change of volume": {"bar": "met", "least_change_taken_as_resolved": "2.2 percentage points"}, "heat of reaction": {"bar": "missed, with an error in a change of 11 kJ for each mole of atoms, against a bar of 8 and 27 for predicting no change", "least_change_taken_as_resolved": "11.1 kJ/mol of atoms"}, "Young's modulus": {"bar": "missed, with an error in a ratio of a factor of 1.33, against a bar of 1.22 and 1.58 for predicting no change", "least_change_taken_as_resolved": "34%"}}}, "warnings": "The compound is in the lowest of the ordered structures that were tried, which isn't always the one that is known, and it may form only when hot or under pressure. Most measured compounds of Cu, Ni, Fe and Co give out more heat than is calculated, so a positive heat needn't mean that one doesn't form. The rivals are the elements and a list of binary compounds, calculated in the same way, with no solid solutions or ternary compounds. Phonons aren't tested.", "volume_change_on_forming_from_the_solid_elements_percent": -0.93, "heat_of_formation_kJ_per_mole_of_atoms": -6.06, "energy_above_its_rivals_kJ_per_mole_of_atoms": -0.15, "rivals_lowest_mixture_by_shares_of_the_atoms": {"Pb": 0.25, "AuPb2": 0.75}, "largest_move_of_an_atom_on_relaxing_angstrom": 0.13, "largest_strain_of_the_cells_shape_percent": 0.5, "passes_the_test_of_stability": true, "test_of_stability": "On relaxing, no atom moves by over 0.6 Å and the cell's shape strains by at most 12%. The crystal also lies at most 5 kJ for each mole of atoms above its rivals, or, if the compound without additives already lies above its own rivals, at most 5 kJ more than that.", "volume_cubic_angstrom_per_atom": 27.495, "density_g_per_cm3": 12.359, "structure_before_relaxing": {"cell_angstrom": [[-5.9795, 5.9795, 2.9385], [5.9795, -5.9795, 2.9385], [5.9795, 5.9795, -2.9385]], "symbols": ["Au", "Au", "Au", "Au", "Pb", "Pb", "Pb", "Pb", "Pb", "Pb", "Pb", "Pb", "Pb", "Pb", "Pb", "Pb"], "fractional_positions": [[-0.0, 0.294, 0.294], [0.706, -0.0, 0.706], [-0.0, 0.706, 0.706], [0.294, -0.0, 0.294], [0.5, 0.86, 0.36], [0.14, 0.5, 0.64], [0.5, 0.14, 0.64], [0.86, 0.5, 0.36], [0.347, 0.347, 0.194], [0.653, 0.847, 0.0], [0.153, 0.153, 0.806], [0.847, 0.653, -0.0], [0.95, 0.95, 0.4], [0.05, 0.45, 0.0], [0.55, 0.55, 0.6], [0.45, 0.05, 0.0]]}, "structure_after_relaxing": {"cell_angstrom": [[-6.0549, 6.0549, 2.9999], [6.0549, -6.0549, 2.9999], [6.0549, 6.0549, -2.9999]], "symbols": ["Au", "Au", "Au", "Au", "Pb", "Pb", "Pb", "Pb", "Pb", "Pb", "Pb", "Pb", "Pb", "Pb", "Pb", "Pb"], "fractional_positions": [[-0.0, 0.2948, 0.2948], [0.7052, 0.0, 0.7052], [-0.0, 0.7052, 0.7052], [0.2948, 0.0, 0.2948], [0.5, 0.86001, 0.36001], [0.13999, 0.5, 0.63999], [0.5, 0.13999, 0.63999], [0.86001, 0.5, 0.36001], [0.35091, 0.35091, 0.19242], [0.64909, 0.84152, 0.0], [0.15848, 0.15848, 0.80758], [0.84152, 0.64909, 0.0], [0.97264, 0.97264, 0.40131], [0.02736, 0.42867, 0.0], [0.57133, 0.57133, 0.59869], [0.42867, 0.02736, 0.0]]}, "hill_moduli_GPa": {"young": 31.9, "bulk": 53.4, "shear": 11.4}, "elastic_constants_in_the_relaxed_structures_axes_GPa": [[65.2, 50.0, 46.2, -0.0, 0.0, -0.0], [50.0, 65.2, 46.2, -0.0, 0.0, -0.0], [46.2, 46.2, 65.8, -0.0, 0.0, -0.0], [-0.0, -0.0, -0.0, 11.8, -0.0, -0.0], [0.0, 0.0, 0.0, -0.0, 11.8, -0.0], [-0.0, -0.0, -0.0, -0.0, -0.0, 17.3]], "elasticity": "Voigt order xx, yy, zz, yz, xz, xy, with engineering shears, from stresses under strains of about 1% with the atoms relaxed. The moduli are Hill's means for random grains.", "run_times": ["r²SCAN relaxation of the cell, 2 runs (16 atoms): 146 to 380 s each on 16 vCPUs (AMD EPYC).", "r²SCAN relaxation in a strained cell, 6 runs (16 atoms): 383 to 601 s each on 16 vCPUs (AMD EPYC, Intel Xeon).", "r²SCAN bands in the DFT code (16 atoms): 75 s on 16 vCPUs (AMD EPYC)."]}